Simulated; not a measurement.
{"material": "amorphous Zr₉₅Sr₅ oxide", "nominal_atomic_percent": {"O": 66.1, "Sr": 1.69, "Zr": 32.2}, "how_its_cells_were_made": "The learned potential PET-MAD-S 1.6 cooled 6 melts of about 100 atoms (starting temperature 3700 to 4000 K) at 81 to 260 K/ps, with its pressure corrected to DFT's, to 45% of their starting temperature, and then to 300 K in a few ps. VASP, in r²SCAN+rVV10 without spin, then relaxed each glass's atoms and volume at 0 K. Springs kept the hot anions from pairing. So fast a quench leaves more disorder than a real glass has, and the composition may really crystallise or unmix.", "cell": "Number 1 of 6. One cell's values scatter about the glass's.", "atoms_in_the_cell": {"O": 66, "Sr": 2, "Zr": 32}, "structure": {"method": "A learned potential's quench, last relaxed in r²SCAN+rVV10 by our DFT code.", "cubic_cell_side_angstrom": 10.677, "positions_angstrom": {"O": [[6.2, 5.71, 2.54], [8.35, 6.63, 8.64], [6.3, 9.32, 4.19], [8.57, 4.53, 3.1], [2.5, 6.01, 1.69], [2.71, 2.49, 0.57], [7.76, 9.61, 9.34], [8.03, 7.57, 0.84], [8.03, 1.78, 9.26], [10.31, 0.42, 9.77], [4.49, 3.95, 2.2], [10.34, 8.38, 10.5], [2.05, 3.57, 2.87], [5.55, 6.21, 8.12], [3.69, 3.7, 7.42], [10.36, 2.69, 3.87], [8.08, 10.58, 5.85], [4.46, 7.69, 3.05], [5.41, 6.01, 4.79], [3.05, 5.08, 4.92], [1.33, 2.71, 9.11], [8.1, 9.38, 2.67], [2.24, 10.52, 10.21], [0.17, 0.08, 7.37], [3.1, 1.33, 7.73], [8.34, 5.12, 5.94], [9.87, 4.08, 8.51], [7.82, 7.03, 3.87], [0.59, 5.15, 6.54], [0.65, 5.72, 10.03], [7.76, 0.65, 1.15], [2.79, 6.14, 7.78], [4.24, 10.53, 3.12], [9.98, 7.56, 5.13], [4.71, 0.65, 9.84], [5.12, 6.41, 0.32], [7.86, 7.94, 6.57], [2.12, 0.73, 2.2], [10.6, 2.94, 0.97], [0.05, 8.11, 2.61], [7.08, 2.97, 1.41], [5.35, 1.94, 4.13], [10.24, 10.32, 4.52], [4.17, 0.06, 5.99], [0.14, 7.76, 7.83], [0.54, 2.25, 6.29], [8.62, 2.07, 6.91], [2.96, 4.65, 9.93], [10.43, 5.82, 1.46], [2.4, 9.49, 7.55], [5.06, 1.31, 1.5], [6.07, 9.59, 7.32], [5.76, 9.44, 1.31], [2.14, 9.63, 4.76], [10.37, 0.03, 1.64], [4.81, 8.54, 9.22], [0.59, 5.46, 4.03], [2.77, 2.11, 4.94], [5.81, 1.49, 7.6], [2.26, 7.9, 9.94], [5.45, 3.32, 9.92], [4.05, 7.68, 6.0], [2.38, 8.9, 1.79], [8.04, 1.56, 3.68], [7.81, 4.88, 10.58], [5.87, 3.9, 6.0]], "Sr": [[7.34, 4.04, 8.09], [1.67, 7.39, 5.93]], "Zr": [[4.32, 9.12, 4.7], [7.48, 0.38, 7.71], [3.55, 2.65, 9.29], [1.23, 7.43, 0.95], [1.9, 0.47, 6.26], [6.41, 0.38, 2.92], [1.24, 3.78, 4.86], [10.14, 2.07, 8.35], [6.74, 7.99, 8.35], [0.8, 9.37, 8.88], [5.99, 4.65, 0.8], [9.21, 6.19, 10.44], [3.87, 10.17, 1.04], [6.48, 7.8, 2.37], [8.45, 8.92, 4.77], [4.63, 2.21, 6.07], [9.76, 6.34, 3.31], [7.03, 4.93, 4.5], [1.63, 4.27, 0.98], [4.4, 5.55, 6.51], [3.62, 2.13, 2.86], [4.27, 10.21, 8.1], [9.44, 6.57, 6.88], [0.99, 1.17, 0.46], [0.97, 9.86, 3.06], [8.95, 2.74, 2.26], [6.48, 1.61, 10.6], [3.84, 6.73, 9.49], [4.01, 5.7, 3.18], [8.81, 9.59, 0.68], [1.28, 4.73, 8.4], [9.48, 1.39, 5.19]]}}, "density": {"method": "The volume that VASP's r²SCAN+rVV10 gave after the learned potential's quench.", "known_error": "It was 4% from the measured density (root mean square) in 45 oxide glasses and dense films.", "g_per_cm3": 5.66}, "thermal_conductivity": {"method": "Calculated by the harmonic theory of Allen and Feldman, in r²SCAN+rVV10 without spin, by our plane-wave PAW DFT code. That relaxed the cell's atoms again at its volume, to 0.003 eV/Å, and found its force constants by perturbation theory, at 500 eV and Γ. They were interpolated to 4×4×4 wavevectors, with the long-ranged forces of the Born charges. A mode's diffusivity sums its couplings to the others by the heat flux, and we gave that sum's delta function a Gaussian's standard deviation of 1.1 meV, which is four spacings of the lower half of the modes. The modes have Bose–Einstein statistics, and the structure is frozen at every temperature. Anharmonicity, the long free paths of sound waves, any electrons' heat and a film's interfaces are left out.", "known_error": "It usually reads low, and it failed its check on films. For about 55 bulk oxide glasses at room temperature, it gave a median 0.8 of the measured value, and 0.65 to 1.1 for eight in ten. About a quarter of those were measured as diffusivities, which we multiplied by our own heat capacities. For 19 oxide and nitride films the median was 0.8 too, but that range was 0.5 to 1.6, and it predicted the changes between one laboratory's films no better than assuming none. In–Zn and In–Ga–Zn oxides read 0.45 to 0.75, and no oxide of Hf or Zr could be checked. Other temperatures are nearly unchecked, and the cold values can be much lower still, as Si₃N₄'s was at 100 K.", "cautions": ["Some of these results are doubtful; see the notes after them."], "at_300_k_w_per_m_k": 1.08, "along_x_y_and_z_at_300_k_w_per_m_k": [1.1, 1.05, 1.1], "by_temperature_w_per_m_k": {"100 K": 0.511, "150 K": 0.737, "200 K": 0.896, "250 K": 1.01, "300 K": 1.08, "400 K": 1.17, "500 K": 1.22, "600 K": 1.25}, "notes_on_the_results": {"cautions": ["In this cell, the Bragg reflections are near or over our limit for a glass, so there may be some crystalline order."]}}, "dielectric_response": {"method": "Perturbation theory in r²SCAN+rVV10 by our DFT code, on a shifted 2×2×2 mesh, with the ions' part from the harmonic modes at Γ. One soft mode can dominate that part in a cell.", "known_error": "These weren't themselves checked against measurements. In 356 oxide cells both constants were a median 2% above those of a method in VASP, whose static constant erred by about 25% against measured oxides. That one was 1.6 to 1.8 times too high for five of nine films with much La or Zr, and only 0.4 to 0.6 of the four highest measured constants, those of Nb₂O₅, SrTa₂O₆, LaLuO₃ and a bismuth borate.", "electronic_dielectric_constant": 4.85, "static_dielectric_constant": 24.1, "mean_born_charges_e": {"O": -2.61, "Sr": 2.6, "Zr": 5.22}}, "notes_on_the_results": {"remarks": ["2 of the 6 melts showed Bragg peaks at first, and ended amorphous only when cooled again, faster."]}, "run_times": ["r²SCAN+rVV10 relaxation, perturbation theory with a field and Allen–Feldman sums in our DFT code (100 atoms): 509 s on 16 vCPUs (AMD EPYC)."]}